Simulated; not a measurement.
{"title": "HF breaking the Si–N back bond of (*NH)₂(*O)Si(OH), with a neighbouring group of the surface as the proton's relay, on amorphous Si₂N₂O with 1.7 NH₂, 3.4 OH and 3.4 NH per nm², at site 1", "sort": "cleavage of a back bond", "process": "chemical etching, by neutral molecules or atoms in a vacuum, with no ions, light or solvent", "equation": "(*NH)₂(*O)Si(OH) + HF(g) → (*NH)(*O)SiF(OH) + *NH₂", "notation": "A star marks an atom that is bound to the rest of the solid, a dot a dangling bond, and (g) one molecule or atom in the gas.", "surface": "amorphous Si₂N₂O with 1.7 NH₂, 3.4 OH and 3.4 NH per nm². The values are those of this slab's site 1 alone, and a glass's other sites can differ widely, even with the same formula.", "molecules": ["HF, hydrogen fluoride"], "series": [{"series": "A molecule breaks one of a surface atom's bonds (the proton's relay: a group of the surface; the surface: amorphous Si₂N₂O with 1.7 NH₂, 3.4 OH and 3.4 NH per nm²; the site: 1; the bond: to *NH (a back bond); the atom's end groups: (OH); the atom's bonds to the solid: 3)", "what_changes": "the etchant", "here": "HF"}, {"series": "A molecule breaks one of a surface atom's bonds (the etchant: HF; the surface: amorphous Si₂N₂O with 1.7 NH₂, 3.4 OH and 3.4 NH per nm²; the site: 1; the bond: to *NH (a back bond); the atom's end groups: (OH); the atom's bonds to the solid: 3)", "what_changes": "the proton's relay", "here": "a group of the surface"}, {"series": "A molecule breaks one of a surface atom's bonds (the etchant: HF; the proton's relay: a group of the surface; the surface: amorphous Si₂N₂O with 1.7 NH₂, 3.4 OH and 3.4 NH per nm²; the site: 1; the atom's end groups: (OH); the atom's bonds to the solid: 3; the kind of bond: one to the solid)", "what_changes": "the bond", "here": "to *NH (a back bond)"}, {"series": "A molecule breaks one of a surface atom's bonds (the etchant: HF; the proton's relay: a group of the surface; the surface: amorphous Si₂N₂O with 1.7 NH₂, 3.4 OH and 3.4 NH per nm²; the site: 1; the bond: to *NH (a back bond); the atom's bonds to the solid: 3)", "what_changes": "the atom's end groups", "here": "(OH)"}, {"series": "A molecule breaks one of a surface atom's bonds (the etchant: HF; the proton's relay: a group of the surface; the atom's end groups: (OH); the atom's bonds to the solid: 3; the kind of bond: one to the solid)", "what_changes": "the surface and its site, and where an atom has unlike bonds the one that breaks", "here": "amorphous Si₂N₂O with 1.7 NH₂, 3.4 OH and 3.4 NH per nm²; site 1; (*NH)₂(*O)Si(OH); bond to *NH (a back bond)"}], "method": {"slab": "The slab was cut from a glass that learned NEP potentials quenched from the melt, and that r²SCAN+rVV10 relaxed to zero stress. Its lower part is held, and the cut bonds there are capped with H. The learned PET-MAD-S 1.6 annealed both the glass and the slab's top, and r²SCAN+rVV10 then chose among several forms. For this record DFT relaxed all but the 43 held atoms of the slab's 115 (Si₃₅N₃₈H₂₄O₁₈), in a periodic cell of 10.92 by 10.79 Å at 90° (1.18 nm²) that is 25 Å high. The cell's sides and the held atoms' places were set beforehand, with our DFT code, another plane-wave PAW code.", "dft": "Plane-wave PAW DFT in VASP 6.6.1, with a cutoff of 500 eV, the Γ point alone, Gaussian smearing of 0.01 eV and a dipole correction. Each gas is one molecule in a box, at the same cutoff. The PAW datasets are VASP's F_GW_new, H_GW, N_GW_new, O_GW_new and Si, whose projectors are applied in real space on slabs. Structures were converged on r²SCAN+rVV10's own forces, to 0.03 eV/Å unless a doubt says otherwise, by our optimiser, in which a learned potential only chooses the next point. Each energy is then a single point from a fresh start, with its total moment held at a whole number. Where a closed shell on a slab had orbitals that polarise easily, or a narrow gap, a start with opposed moments was tried too, and a triplet if that won, if the gap was narrow or, in r²SCAN+rVV10, if one atom had filled and empty levels close together. A molecule with a small gap was tried at other total moments. Other methods began from r²SCAN+rVV10's moments, and on a slab kept an open shell's total. The lowest state is given, and that search can miss a lower one. The values in HSE06-D3(BJ), rev-vdW-DF2 and RPBE are such single points on r²SCAN+rVV10's structures, and not those methods' own minima or saddles. RPBE has no dispersion term, so can put a state that dispersion binds, as it does a large adsorbed molecule, far too high. Short launches in RPBE start each run, seed its spins, and print the charges of r²SCAN+rVV10's orbitals, which they then hold still. Their energies and forces, of which VASP can warn, aren't used. HSE06's exact exchange is on VASP's coarser grid (PRECFOCK = Fast), which by an estimate puts about 1% of such cases off by 0.02 to 0.05 eV, or over 10% of a small value.", "search": "Paths were searched with the potential PET-MAD (PET-MAD-S 1.6, learned from r²SCAN without spin), with D3(BJ) added. From 5 choices of reacting atoms it relaxed 182 poses with the bonds half made, tried to climb from 25 of them to saddles, and drove the bonds from 42 other starts, and found 13 paths, repeats included. 3 of the lowest paths were then tried in DFT. The record gives one that runs downhill from the gas if there is one, and otherwise the lowest, preferring those without side reactions. Each saddle has a negative curvature in DFT, and was followed down on both sides. A lower path, or another reaction altogether, may exist. Any barrier between the gas and the path's start wasn't searched for in DFT. Beside those counts, a second search from 29 new starts, with another learned potential, offered DFT no further path. The lowest product was also sought by a second search, from new starts. Paths were only sought at the bonds that have a relay nearby, but products at any of the site's like bonds. Adsorbed forms were then sought again, by 114 relaxations on PET-MAD, this time also keeping those in which a proton passes to a base. Some began on the nearby NH₂ groups, which was only tried for hydrogen halides. DFT relaxed none of the new forms.", "zero_point_terms": "They are harmonic, from the vibrations of 15 atoms at and around the reacting bonds, with all the others held. DFT's are from central differences of 0.03 Å, which soften the turning of an X–H, so that a free H₂'s or HF's reads up to about 200i cm⁻¹. "}, "known_errors": ["Where 17 saddles from the same search were set against experiments, mostly for small molecules on silicon and metals, r²SCAN+rVV10's energy from the gas was off by 0.38 eV on average (70% of their mean size), and too low in 16. Against seven measured activation energies of eliminations from silanes, halodisilanes and germanes in the gas, r²SCAN+rVV10 with zero-point terms was off by 0.18 eV on average (8%), and missed our mark on the changes between like reactions (0.28 eV off, or about 100% of their mean size). On those molecules ωB97M-V (7%) and CCSD(T) (5%) met our marks. The highest step of one atom's removal didn't predict the measured activation energies of eight whole etches of Si and SiO₂, and missed our mark. Three of those, all by halogens or their atoms, had a stage for which no path to a stable product was found, and the other five were off by 0.8 eV on average (about 80%). These checks, and any counts of repeated searches, are from calculations in our DFT code, another code. The quickest 26 of 28 steps that were searched afresh in both codes had the same sort of outcome, though in one a search found only a part of the path. Their r²SCAN+rVV10 barriers and other energies differed by a mean 0.018 eV (under 2%), and by at most 0.05 eV but for two reaction energies (0.13 and 0.28 eV), whose searches probably found different products. The other 2 weren't compared.", "In a random 44 steps with a whole barrier, a harder search from another seed moved that by a mean 0.04 eV (3%), and lowered no highest saddle by over 0.05 eV, but in two it found only a barrier 0.3 or 0.5 eV (5 or 48%) higher. Of eight with a partial or stray path, it lowered one by 1.05 eV (75% of those barriers' mean). Of 11 with no barrier, it gave a saddle in one. ", "Energies are electronic ones, extrapolated to no smearing, with no zero-point, thermal or entropy terms and no spin–orbit coupling. They hold for this slab and coverage, and the slab's size wasn't varied for this case.", "A lower adsorbed form may still lie nearby. "], "doubts": ["This is one patch of 1.2 nm² of one glass, whose sites differ from each other and from other patches'. Its top has tetrahedra that share an edge, which may be unusually reactive.", "Some of these results are doubtful; see the notes after them."], "reacting_bonds": {"mechanism_searched": "The reacting Si atom gains F, and the N atom from which it parts gains H. The proton goes by way of a neighbouring group of the surface, which takes it and gives up one of its own.", "site_and_mechanism": "by a relay", "bonds_to_form": ["Si82–F116", "N79–H117", "N85–H98"], "bonds_to_break": ["F116–H117", "N79–H98", "Si82–N85"]}, "outcome": "Three saddles were found on the path.", "values": [{"quantity": "barrier", "definition": "The energy of saddle 2 less that of the adsorbed complex. It's the path's largest rise from a minimum to a later saddle. The path itself starts 0.61 eV above the latter, and no barrier between those two was calculated. Each method takes its own largest such value, among the sound states that it calculated, so in rev-vdW-DF2 it's from the adsorbed complex to saddle 3.", "eV": {"r²SCAN+rVV10": 1.47, "HSE06-D3(BJ)": 1.63, "rev-vdW-DF2": 1.43, "RPBE": 1.47}, "agreement": "The slab's 3 methods with dispersion span 0.20 eV, or 14% of r²SCAN+rVV10's value.", "zero_point_term_to_add_eV": {"r²SCAN+rVV10": -0.03}}, {"quantity": "saddle's energy from the gas", "definition": "The energy of saddle 2 less that of the reactants apart. It's negative where the saddle lies below the gas's level. Each method takes its own largest such value, among the sound states that it calculated, so in rev-vdW-DF2 it's from the reactants apart to saddle 3.", "eV": {"r²SCAN+rVV10": 0.59, "HSE06-D3(BJ)": 0.81, "rev-vdW-DF2": 0.62, "RPBE": 1.05}, "agreement": "The slab's 3 methods with dispersion agree on the sign, and span 0.22 eV, or 37% of r²SCAN+rVV10's value. RPBE, without dispersion, has the same sign as r²SCAN+rVV10.", "zero_point_term_to_add_eV": {"r²SCAN+rVV10": 0.04}}, {"quantity": "reverse barrier", "definition": "The energy of saddle 2 less that of intermediate 2. It's the largest such rise on the way back from the path's end.", "eV": {"r²SCAN+rVV10": 0.69, "HSE06-D3(BJ)": 0.73, "rev-vdW-DF2": 0.6, "RPBE": 0.64}, "agreement": "The slab's 3 methods with dispersion span 0.13 eV, or 19% of r²SCAN+rVV10's value.", "zero_point_term_to_add_eV": {"r²SCAN+rVV10": -0.13}}, {"quantity": "largest rise", "definition": "Each method's own largest rise from one state to a later one, between the reactants and the products, among the states that it calculated. In r²SCAN+rVV10 it's from the adsorbed complex to saddle 2.", "eV": {"r²SCAN+rVV10": 1.47, "HSE06-D3(BJ)": 1.63, "rev-vdW-DF2": 1.43, "RPBE": 1.47}, "agreement": "The slab's 3 methods with dispersion span 0.20 eV, or 14% of r²SCAN+rVV10's value.", "zero_point_term_to_add_eV": {"r²SCAN+rVV10": -0.03}}, {"quantity": "adsorption energy", "definition": "The energy of the adsorbed complex less that of the reactants apart. It's negative where the gas binds, before it reacts. Only places near the reacting sites were searched.", "eV": {"r²SCAN+rVV10": -0.88, "HSE06-D3(BJ)": -0.82, "rev-vdW-DF2": -0.81, "RPBE": -0.42}, "agreement": "The slab's 3 methods with dispersion agree on the sign, and span 0.07 eV, or 8% of r²SCAN+rVV10's value. RPBE, without dispersion, has the same sign as r²SCAN+rVV10.", "zero_point_term_to_add_eV": {"r²SCAN+rVV10": 0.07}}, {"quantity": "reaction energy", "definition": "The energy of the path's end less that of the reactants apart. It's negative where the step releases energy. The product is the minimum in which this path ends, and may not be the lowest.", "eV": {"r²SCAN+rVV10": 0.48, "HSE06-D3(BJ)": 0.66, "rev-vdW-DF2": 0.51, "RPBE": 0.92}, "agreement": "The slab's 3 methods with dispersion agree on the sign, and span 0.18 eV, or 38% of r²SCAN+rVV10's value. RPBE, without dispersion, has the same sign as r²SCAN+rVV10.", "zero_point_term_to_add_eV": {"r²SCAN+rVV10": 0.14}}, {"quantity": "reaction energy to the lowest product found", "definition": "The same equation's energy, to the lowest product of a separate search over sites and conformers, which a learned potential proposed and DFT relaxed. No path to that product was calculated. This case's series take this value. Its route or site: by a relay. In it N81 is bonded to H101, H103 and Si63; Si82 is bonded to F116, O111, O69 and N85; O102 is bonded to H117 and Si73; H103 is bonded to N81; F116 is bonded to Si82; H117 is bonded to O102.", "eV": {"r²SCAN+rVV10": -1.3, "HSE06-D3(BJ)": -1.1, "rev-vdW-DF2": -1.09, "RPBE": -0.6}, "agreement": "The slab's 3 methods with dispersion agree on the sign, and span 0.21 eV, or 16% of r²SCAN+rVV10's value. RPBE, without dispersion, has the same sign as r²SCAN+rVV10."}], "rate_constants": {"about": "log₁₀ of rates in s⁻¹ over one saddle at one site, by harmonic transition-state theory. Each takes its method's energies, and r²SCAN+rVV10's quantum vibrations of the atoms that the zero-point terms cover, with those under 50 cm⁻¹ raised to that. The spread is that of the methods with dispersion. It isn't the whole error, since tunnelling, other paths, anharmonic motion and the other atoms' entropy are left out. None is given where a barrier is too low for the theory, or from a molecule that the method binds by under 3kT. They haven't been checked against measurements, and aren't rates of growth or etching.", "tables": [{"of": "From the gas over saddle 2. It's for a free site and an ideal gas at 1 Torr, and holds while adsorbed molecules mostly desorb again. None is given where they would mostly fill the site. In rev-vdW-DF2 another of the path's rises is larger, so there the step can be slower than this.", "rates": [{"celsius": 250, "log10_per_second": {"r²SCAN+rVV10": -3.4, "HSE06-D3(BJ)": -5.6, "rev-vdW-DF2": -3.2, "RPBE": -7.9}, "spread_in_decades": 2.4}, {"celsius": 600, "log10_per_second": {"r²SCAN+rVV10": -1.1, "HSE06-D3(BJ)": -2.4, "rev-vdW-DF2": -1.0, "RPBE": -3.8}, "spread_in_decades": 1.4}]}, {"of": "From the adsorbed complex over saddle 2. The molecule can desorb instead, so this doesn't rank gases by how readily they react. In rev-vdW-DF2 another of the path's rises is larger, so there the step can be slower than this.", "rates": [{"celsius": 25, "log10_per_second": {"r²SCAN+rVV10": -11.8, "HSE06-D3(BJ)": -14.6, "rev-vdW-DF2": -10.4, "RPBE": -11.9}, "spread_in_decades": 4.2}, {"celsius": 250, "log10_per_second": {"r²SCAN+rVV10": -1.4, "HSE06-D3(BJ)": -3.0, "rev-vdW-DF2": -0.6, "RPBE": -1.4}, "spread_in_decades": 2.4}, {"celsius": 600, "log10_per_second": {"r²SCAN+rVV10": 4.1, "HSE06-D3(BJ)": 3.1, "rev-vdW-DF2": 4.6, "RPBE": 4.1}, "spread_in_decades": 1.5}]}, {"of": "Backwards from intermediate 2 over saddle 2.", "rates": [{"celsius": 25, "log10_per_second": {"r²SCAN+rVV10": 3.0, "HSE06-D3(BJ)": 2.4, "rev-vdW-DF2": 4.5, "RPBE": 3.8}, "spread_in_decades": 2.1}, {"celsius": 250, "log10_per_second": {"r²SCAN+rVV10": 7.2, "HSE06-D3(BJ)": 6.8, "rev-vdW-DF2": 8.0, "RPBE": 7.6}, "spread_in_decades": 1.2}, {"celsius": 600, "log10_per_second": {"r²SCAN+rVV10": 9.4, "HSE06-D3(BJ)": 9.2, "rev-vdW-DF2": 9.9, "RPBE": 9.7}, "spread_in_decades": 0.7}]}]}, "states": {"about": "All of these are r²SCAN+rVV10's, unless a key names another method. An atom's number is its place in the cell, and a bonded neighbour is any atom within about 1.3 times the sum of the covalent radii, which at a saddle can be a mere contact. Energies count from the surface before the step, with any arriving gas far away. An imaginary wavenumber is from DFT's curvature along a direction that the optimiser's model gave, so its size is roughly a lower limit. Stiff vibrations are the harmonic ones above 1300 cm⁻¹, of the atoms around the reacting bonds alone. A slab's gap and edges are those of the whole thin slab at its k-points, surface states and underside included, so they aren't the material's own. Where a molecule has no bound empty level, its LUMO is a state of its box. The dipole is the whole cell's, and is positive where its positive end is on top. Bader's charges are from VASP's smooth valence density, in basins that critic2 found, and in tests lay up to 0.23 e from those of our DFT code (about 6% of Si's, and 10% of H's). ", "in_order": [{"state": "the surface before the step", "is": "a minimum", "lengths_Å": {"N85–H98": 2.09, "N79–H98": 1.02, "Si82–N85": 1.7}, "stiff_vibrations_per_cm": [3402, 3524, 3574, 3582], "bonded_neighbours_Å": {"N79": "H98 1.02, Si75 1.69, Si62 1.69", "Si82": "O111 1.62, O69 1.66, N85 1.70, N81 1.73", "N85": "H99 1.02, Si82 1.70, Si73 1.72", "H98": "N79 1.02"}, "bader_charges_e": {"N79": -2.05, "Si82": 3.17, "N85": -1.99, "H98": 0.5}, "gap_eV": {"r²SCAN+rVV10": 4.44, "HSE06-D3(BJ)": 5.19}, "band_edges_from_the_vacuum_eV": {"r²SCAN+rVV10": {"highest_filled": -5.58, "lowest_empty": -1.14}, "HSE06-D3(BJ)": {"highest_filled": -6.25, "lowest_empty": -1.06}}, "dipole_e_Å": -0.11, "angles_deg": {"Si82–N85–Si73": 115}}, {"state": "the arriving gas", "is": "a molecule of HF", "lengths_Å": {"F116–H117": 0.92}, "stiff_vibrations_per_cm": [4055], "bonded_neighbours_Å": {"F116": "H117 0.92", "H117": "F116 0.92"}, "bader_charges_e": {"F116": -0.77, "H117": 0.77}, "homo_lumo_gap_eV": {"r²SCAN+rVV10": 9.72, "HSE06-D3(BJ)": 10.73}}, {"state": "the adsorbed complex", "is": "a minimum off the path, the lowest that was found with the gas whole, which may lie at another site", "energy_eV": -0.88, "lengths_Å": {"F116–H117": 0.99, "H117–O102": 1.44, "F116–H105": 1.76}, "stiff_vibrations_per_cm": [2652, 3442, 3545, 3587, 3600], "bonded_neighbours_Å": {"O102": "H103 0.99, Si73 1.66", "H105": "O104 0.97", "F116": "H117 0.99", "H117": "F116 0.99"}, "bader_charges_e": {"O102": -1.48, "H105": 0.7, "F116": -0.8, "H117": 0.75, "sum over the atoms from the gas": -0.06}, "gap_eV": {"r²SCAN+rVV10": 4.47, "HSE06-D3(BJ)": 5.26}, "dipole_e_Å": -0.26}, {"state": "the path's start", "is": "a minimum", "energy_eV": -0.27, "lengths_Å": {"Si82–F116": 3.16, "N79–H117": 1.9, "N85–H98": 2.86, "F116–H117": 0.95, "N79–H98": 1.01, "Si82–N85": 1.7}}, {"state": "saddle 1", "is": "a saddle", "energy_eV": 0.51, "lengths_Å": {"Si82–F116": 2.07, "N79–H117": 1.16, "N85–H98": 3.09, "F116–H117": 1.35, "N79–H98": 1.02, "Si82–N85": 1.7}, "angles_deg": {"H117–F116–Si82": 107, "N85–Si82–F116": 80, "F116–H117–N79": 166, "H98–N79–H117": 103, "N79–H98–N85": 79, "Si82–N85–H98": 115}, "imaginary_wavenumber_per_cm": 313, "stiff_vibrations_per_cm": [1507, 1680, 3438, 3596, 3599, 3801], "bonded_neighbours_Å": {"N79": "H98 1.02, H117 1.16, Si75 1.79, Si62 1.80", "Si82": "O111 1.64, O69 1.68, N85 1.70, N81 1.82, F116 2.07", "N85": "H99 1.01, Si73 1.67, Si82 1.70", "H98": "N79 1.02", "F116": "Si82 2.07", "H117": "N79 1.16"}, "bader_charges_e": {"N79": -1.87, "Si82": 3.19, "N85": -1.97, "H98": 0.46, "F116": -0.82, "H117": 0.61, "sum over the atoms from the gas": -0.21}, "gap_eV": {"r²SCAN+rVV10": 4.25, "HSE06-D3(BJ)": 5.05}, "dipole_e_Å": -0.2}, {"state": "intermediate 1", "is": "a minimum", "energy_eV": 0.36, "lengths_Å": {"Si82–F116": 1.74, "N79–H117": 1.04, "N85–H98": 2.91, "F116–H117": 2.16, "N79–H98": 1.02, "Si82–N85": 1.74}}, {"state": "saddle 2", "is": "a saddle", "energy_eV": 0.59, "lengths_Å": {"Si82–F116": 1.71, "N79–H117": 1.03, "N85–H98": 1.45, "F116–H117": 2.63, "N79–H98": 1.22, "Si82–N85": 1.8}, "angles_deg": {"H117–F116–Si82": 88, "N85–Si82–F116": 90, "F116–H117–N79": 102, "H98–N79–H117": 91, "N79–H98–N85": 155, "Si82–N85–H98": 109}, "imaginary_wavenumber_per_cm": 908, "stiff_vibrations_per_cm": [1465, 1751, 3283, 3475, 3563, 3848], "bonded_neighbours_Å": {"N79": "H117 1.03, H98 1.22, Si62 1.77, Si75 1.78", "Si82": "O111 1.67, O69 1.72, F116 1.71, N85 1.80, N81 1.91", "N85": "H99 1.02, Si73 1.73, Si82 1.80", "H98": "N79 1.22", "F116": "Si82 1.71", "H117": "N79 1.03"}, "bader_charges_e": {"N79": -1.9, "Si82": 3.19, "N85": -1.88, "H98": 0.52, "F116": -0.87, "H117": 0.5, "sum over the atoms from the gas": -0.37}, "gap_eV": {"r²SCAN+rVV10": 4.43, "HSE06-D3(BJ)": 5.25}, "dipole_e_Å": -0.23}, {"state": "intermediate 2", "is": "a minimum", "energy_eV": -0.1, "lengths_Å": {"Si82–F116": 1.71, "N79–H117": 1.02, "N85–H98": 1.02, "F116–H117": 2.15, "N79–H98": 2.34, "Si82–N85": 1.87}, "stiff_vibrations_per_cm": [1580, 3371, 3424, 3455, 3568, 3830], "bonded_neighbours_Å": {"N79": "H117 1.02, Si62 1.71, Si75 1.72", "Si82": "O111 1.66, O69 1.68, F116 1.71, N81 1.85, N85 1.87", "N85": "H99 1.02, H98 1.02, Si73 1.80, Si82 1.87", "H98": "N85 1.02", "F116": "Si82 1.71", "H117": "N79 1.02"}, "bader_charges_e": {"N79": -2.03, "Si82": 3.2, "N85": -1.72, "H98": 0.49, "F116": -0.86, "H117": 0.49, "sum over the atoms from the gas": -0.38}, "gap_eV": {"r²SCAN+rVV10": 4.4, "HSE06-D3(BJ)": 5.13}, "dipole_e_Å": -0.06}, {"state": "saddle 3", "is": "a saddle", "energy_eV": 0.55, "lengths_Å": {"Si82–F116": 1.6, "N79–H117": 1.02, "N85–H98": 1.01, "F116–H117": 3.08, "N79–H98": 2.09, "Si82–N85": 2.77}, "angles_deg": {"H117–F116–Si82": 90, "N85–Si82–F116": 60, "F116–H117–N79": 131, "H98–N79–H117": 63, "N79–H98–N85": 138, "Si82–N85–H98": 100}, "stiff_vibrations_per_cm": [1583, 3454, 3460, 3501, 3558, 3649], "bonded_neighbours_Å": {"N79": "H117 1.02, Si62 1.71, Si75 1.72", "Si82": "F116 1.60, O111 1.62, O69 1.67, N81 1.74", "N85": "H98 1.01, H99 1.01, Si73 1.67", "H98": "N85 1.01", "F116": "Si82 1.60", "H117": "N79 1.02"}, "bader_charges_e": {"N79": -2.01, "Si82": 3.19, "N85": -1.7, "H98": 0.49, "F116": -0.86, "H117": 0.48, "sum over the atoms from the gas": -0.38}, "gap_eV": {"r²SCAN+rVV10": 4.42, "HSE06-D3(BJ)": 5.24}, "dipole_e_Å": -0.22}, {"state": "the path's end", "is": "a minimum", "energy_eV": 0.48, "lengths_Å": {"Si82–F116": 1.59, "N79–H117": 1.02, "N85–H98": 1.01, "F116–H117": 2.88, "N79–H98": 2.14, "Si82–N85": 3.42}, "stiff_vibrations_per_cm": [1580, 3399, 3468, 3505, 3562, 3656], "bonded_neighbours_Å": {"N79": "H117 1.02, Si62 1.71, Si75 1.71", "Si82": "F116 1.59, O111 1.61, O69 1.67, N81 1.71", "N85": "H98 1.01, H99 1.01, Si73 1.68", "H98": "N85 1.01", "F116": "Si82 1.59", "H117": "N79 1.02"}, "bader_charges_e": {"N79": -2.01, "Si82": 3.2, "N85": -1.68, "H98": 0.49, "F116": -0.86, "H117": 0.48, "sum over the atoms from the gas": -0.38}, "gap_eV": {"r²SCAN+rVV10": 4.41, "HSE06-D3(BJ)": 5.22}, "dipole_e_Å": -0.18}]}, "structures": {"about": "Positions in Å of the reacting groups and the atoms that hold them, with the vacuum along +z. The minima and saddles are r²SCAN+rVV10's. The slab is periodic in its plane, so two bonded atoms may be printed a cell apart.", "the path's start": "Si62 3.96 8.95 13.69; O69 3.13 4.80 14.13; Si73 1.35 7.65 14.79; Si75 6.48 8.11 14.69; N79 4.78 8.17 14.99; N81 0.53 4.56 15.16; Si82 2.18 4.97 15.49; N85 2.28 6.64 15.81; H98 4.48 8.47 15.91; H99 2.14 6.87 16.79; O111 2.66 4.04 16.72; F116 5.09 5.81 16.38; H117 4.74 6.43 15.76", "saddle 1": "Si62 3.92 8.96 13.68; O69 3.16 4.84 14.02; Si73 1.25 7.71 14.82; Si75 6.52 8.08 14.67; N79 4.76 8.08 15.01; N81 0.77 4.61 15.13; Si82 2.47 5.12 15.53; N85 2.13 6.75 15.87; H98 4.60 8.61 15.87; H99 2.72 7.19 16.56; O111 2.79 4.09 16.77; F116 4.38 5.79 15.94; H117 4.51 6.99 15.31", "saddle 2": "Si62 3.95 9.01 13.54; O69 3.17 4.84 14.03; Si73 1.37 7.72 14.74; Si75 6.42 8.04 14.69; N79 4.65 7.81 14.65; N81 0.83 4.70 15.17; Si82 2.64 5.08 15.65; N85 2.50 6.87 15.75; H98 3.78 7.45 15.41; H99 2.29 7.10 16.72; O111 2.44 4.21 17.05; F116 4.28 5.18 16.10; H117 4.62 6.91 14.14", "saddle 3": "Si62 3.94 8.92 13.66; O69 3.19 4.66 14.41; Si73 1.20 7.83 14.78; Si75 6.44 8.06 14.66; N79 4.74 7.98 14.84; N81 0.61 4.68 15.28; Si82 2.26 4.48 15.80; N85 2.17 7.24 16.00; H98 3.16 7.43 16.08; H99 1.75 7.10 16.91; O111 2.24 3.09 16.63; F116 3.10 5.23 16.94; H117 4.45 7.00 14.81", "the path's end": "Si62 3.91 8.92 13.67; O69 3.15 4.65 14.38; Si73 1.13 7.92 14.83; Si75 6.42 8.05 14.65; N79 4.72 7.98 14.84; N81 0.58 4.66 15.26; Si82 2.21 4.46 15.74; N85 2.09 7.85 16.21; H98 3.09 7.69 16.20; H99 1.67 7.49 17.06; O111 2.33 3.15 16.68; F116 2.85 5.49 16.76; H117 4.41 7.01 14.87"}, "notes_on_the_results": {"doubts": ["The path's start lies 0.61 eV above the adsorbed complex. No path up to it was converged, so a higher saddle may lie there."]}, "run_times": ["search for the lowest product with the learned potential PET-MAD and D3(BJ), 2 runs (117 atoms): 840 to 854 s each on 16 vCPUs (AMD EPYC).", "search for the step's paths with the learned potential PET-MAD and D3(BJ) (117 atoms): 17,395 s on 16 vCPUs (AMD EPYC).", "starts for a second search with the learned potential PET-MAD and D3(BJ) (117 atoms): 528 s on 8 vCPUs (AMD EPYC).", "searches for saddles and their ends with a learned potential, and not DFT (117 atoms): 261 s on one shared H100.", "r²SCAN+rVV10 relaxation in VASP, with the learned potential PET-MAD choosing the steps, 12 runs (115 to 117 atoms): 169 to 418 s each on 32 vCPUs (AMD EPYC, Intel Xeon).", "r²SCAN+rVV10 single point in VASP, after a rough start in RPBE, 19 runs (115 to 117 atoms): 144 to 396 s each on 32 vCPUs (AMD EPYC, Intel Xeon).", "r²SCAN+rVV10 relaxation of a molecule in VASP, with the learned potential PET-MAD choosing the steps (2 atoms): 112 s on 8 vCPUs (AMD EPYC).", "r²SCAN+rVV10 single point of a molecule in VASP, after a rough start in RPBE (2 atoms): 94 s on 8 vCPUs (AMD EPYC).", "r²SCAN+rVV10 search for saddles and their ends in VASP, with the learned potential PET-MAD choosing the steps (117 atoms): 8,120 s on 32 vCPUs (Intel Xeon).", "first guesses at the step's saddles with the learned potential PET-MAD and D3(BJ) (117 atoms): 325 s on 16 vCPUs (AMD EPYC).", "relaxations with a learned potential, and not DFT (117 atoms): 40 s on one shared H100.", "checks of the proposed structures with the learned potential PET-MAD and D3(BJ) (117 atoms): 42 s on 8 vCPUs (Intel Xeon).", "rev-vdW-DF2 single point in VASP, after a rough start in RPBE, 8 runs (115 to 117 atoms): 127 to 183 s each on 16 vCPUs (AMD EPYC, Intel Xeon).", "RPBE single point in VASP, after a rough start in RPBE, 8 runs (115 to 117 atoms): 113 to 172 s each on 16 vCPUs (AMD EPYC, Intel Xeon).", "HSE06-D3(BJ) single point in VASP, after a rough start in RPBE, 8 runs (115 to 117 atoms): 227 to 375 s each on 32 vCPUs (AMD EPYC, Intel Xeon).", "rev-vdW-DF2 single point of a molecule in VASP, after a rough start in RPBE (2 atoms): 34 s on 8 vCPUs (AMD EPYC).", "RPBE single point of a molecule in VASP, after a rough start in RPBE (2 atoms): 20 s on 8 vCPUs (AMD EPYC).", "HSE06-D3(BJ) single point of a molecule in VASP, after a rough start in RPBE (2 atoms): 30 s on 8 vCPUs (AMD EPYC).", "r²SCAN+rVV10 force constants by finite differences in VASP, 7 runs (115 to 117 atoms): 4,371 to 6,893 s each on 32 vCPUs (AMD EPYC, Intel Xeon).", "r²SCAN+rVV10 force constants by finite differences in VASP (2 atoms): 263 s on 8 vCPUs (AMD EPYC).", "search for adsorbed complexes with the learned potential PET-MAD and D3(BJ) (117 atoms): 743 s on 16 vCPUs (Intel Xeon)."]}